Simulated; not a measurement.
{"formula": "Mn2Rh3Ir3", "space_group": "Pmmm", "property": "magnetocrystalline anisotropy and orbital moments", "method": {"name": "r²SCAN with spin–orbit coupling, in the projected form, by second variation, summed by tetrahedra", "program": "dft", "known_error": "On 20 ferromagnetic metals in our tests, given their measured structures and orders, it had the measured easy direction for 16 and the anisotropy constant within a factor of two for 10, but another order can reverse its sign. r²SCAN has no unique form for spins that can tilt. On 60 random magnets with small cells, in the DFT code but with smearing, older PAW data and coarser k-meshes, the spin–orbit part in its multicollinear form, which we trust less, differed from the projected form's by a median of 21%, and had the other sign for 6. In the projected form, second variation came within 10% of self-consistent runs for 56 of the 58 of those that had both."}, "notes": ["In the calculated order, spins are parallel out to 3.80 Å, and opposed in all of the Mn–Mn pairs at 3.82 Å and in 2/3 at 5.38 Å. The real crystal's pattern can be another.", "With so heavy an element, second variation can be a third off a self-consistent result.", "The anisotropy is for 0 K, and includes the dipolar energy. We haven't tested the orbital moments against measurements.", "An element's sites are numbered as they come in the structure.", "The remaining notes are on the crystal's structure and ground state.", "r²SCAN can give a metal moments that are too large, or that the real one lacks, and can choose the wrong order."], "values": {"anisotropy_constant_MJ_per_m3": 4.89, "anisotropy_energy_meV_per_magnetic_atom": 1.7, "easy_axis": "b", "hard_axis": "a", "direction_is_clear_of_the_k_point_error": true, "orbital_moments_μB": {"spins along b": {"Mn": 0.058, "Ir2": -0.049}, "spins along c": {"Mn": 0.041, "Ir2": -0.012}}}, "structure": {"cell": {"a": 3.798, "b": 3.823, "c": 7.605}, "sites": [["Mn", "2q", 0, 0, 0.2499], ["Rh", "1e", 0, 0.5, 0], ["Rh", "2t", 0.5, 0.5, 0.2498], ["Ir", "1b", 0.5, 0, 0], ["Ir", "1d", 0.5, 0, 0.5], ["Ir", "1g", 0, 0.5, 0.5]], "relaxed_in": "r²SCAN", "starting_structure": "a calculated one from the Alexandria database"}, "ground_state": {"method": "r²SCAN", "program": "dft", "energy_above_hull_meV_per_atom": 20, "magnetic_order": "antiferromagnetic"}, "notes_on_the_results": {"notes": ["Spin–orbit coupling is added to the collinear state by second variation. In r²SCAN the spin moments within atomic spheres are Mn ±3.57 μB.", "The easiest direction is b. Spins along c cost 1.68 meV per magnetic atom more, and along a, the hardest, 3.99. The barrier between the first two is K = 4.89 MJ/m³, to within about 0.52 from the k-points and how they are summed.", "In meV per magnetic atom, the energy along c less that along b is made of +1.41 from spin–orbit coupling in second variation with smearing, +0.36 from removing the smearing and −0.09 from the dipolar fields between the atoms (without a sample's shape). Half the change in each element's spin–orbit energy is Mn −0.18, Rh +0.38, Ir +1.09. That splits what two elements cause together equally between them, and would add up to the first part if second order were exact.", "Orbital moments are means over a site's atoms, projected on orthogonalised (Löwdin) atomic orbitals, in second variation, and positive where parallel to the atom's spin.", "The dipolar part is summed over the spin density of the run without spin–orbit coupling. It leaves out each atom's field on itself, taking an atom to be all the points that lie nearest to it.", "In its projected form, r²SCAN sees the spin density only along the direction that is being tested, so a tilt of the spins away from that direction has no exchange field.", "The finest k-mesh has 6,750 points. The directions' energies are summed on it by tetrahedra, which have no smearing but converge more slowly with the k-mesh. The density, the spin and orbital moments and the elements' shares have a Gaussian smearing of 0.1 eV. The PAW data and the cutoff, of 627 eV, are the defaults of the DFT code."]}, "run_times": {"this_property": ["r²SCAN single point (16 atoms, 250 k-points, spin-polarised): 58 s on 8 vCPUs (Intel Xeon).", "NumPy and SciPy, dipolar sum over the spin density: 6 s on 8 vCPUs (Intel Xeon).", "r²SCAN single point with force-theorem magnetic anisotropy, continued from the converged state, 2 runs (16 atoms, 250 k-points, spin-polarised): 13 min (2,000-point k-mesh for the non-self-consistent bands) and 37 min (6,750-point k-mesh for the non-self-consistent bands) on 8 vCPUs (Intel Xeon).", "Together these used 6.7 vCPU-hours."]}}